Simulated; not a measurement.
{"formula": "KTlRuCl6", "space_group": "C2", "property": "refractive index and optical absorption", "method": {"name": "r²SCAN+rVV10 by independent particles, moved to HSE06's gap, without excitons, local fields, phonons or spin–orbit coupling", "program": "dft", "known_error": "We have no test on magnets, and in our tests on 54 other crystals with direct gaps over 1.2 eV, it missed the refractive index measured below the gap by 3% on average."}, "notes": ["Spin–orbit coupling, which is left out, may change the gap and this spectrum.", "The onsets share the error of HSE06's gap. In our one test on a magnet of a 4d or 5d metal HSE06's gap was about 2 eV wider than the measured one, and in 44 magnetic insulators of 3d metals it missed by 0.7 eV on average.", "The remaining notes are on the crystal's structure and ground state.", "Without a U, the gap in r²SCAN+rVV10 of a compound with moments on an open d shell can be several times too narrow.", "The magnetic orders were compared without spin–orbit coupling, which is strong on Ru, and can change which is lowest.", "r²SCAN+rVV10 can choose the wrong magnetic order, or give one to a crystal that really has none."], "caution": "Some of these results are doubtful; see the notes after them.", "structure": {"cell": {"a": 8.097, "b": 10.029, "c": 6.699, "beta": 101.46}, "sites": [["K", "2a", 0, 0, 0], ["Tl", "2b", 0, 0.312, 0.5], ["Ru", "2a", 0, 0.5667, 0], ["Cl", "4c", 0.1537, 0.5673, 0.7382], ["Cl", "4c", 0.1744, 0.7288, 0.1819], ["Cl", "4c", 0.1798, 0.4034, 0.1739]], "relaxed_in": "r²SCAN+rVV10", "starting_structure": "a calculated one from the Alexandria database"}, "values": {"refractive_index_at_long_wavelengths": 2.08, "electronic_permittivity": 4.33, "refractive_index_at_589_nm": 2.28, "refractive_index_at_589_nm_by_polarisation": {"at 31° from a": 2.18, "along b": 2.29, "at 20° from c": 2.37}, "birefringence_at_long_wavelengths": 0.123, "birefringence_at_589_nm": 0.192, "abbe_number": null, "onset_of_direct_absorption_at_1_per_μm_eV": 1.67, "onset_above_band_gap_eV": 0.06, "onset_of_direct_absorption_at_10_per_μm_eV": 1.74, "direct_absorption_at_589_nm_per_μm": 0.016, "efficiency_of_an_ideal_solar_cell_0.5_μm_thick_by_direct_absorption_percent": 22.0}, "ground_state": {"method": "r²SCAN+rVV10", "program": "dft", "energy_above_hull_meV_per_atom": 100, "magnetic_order": "antiferromagnetic"}, "notes_on_the_results": {"notes": ["Every transition is moved up by 1.19 eV, which makes the least direct gap 1.67 eV, as in HSE06. The band gap in HSE06 is 1.61 eV, and without phonons nothing is absorbed between the two.", "The transition across r²SCAN+rVV10's least direct gap is weak: its Kane energy 2|p|²/m is 0.02 eV, as a mean over polarisations. No transition at that point up to 3.0 eV higher has a mean Kane energy of 1 eV. But absorption is strong just above that gap, so the transition across the least direct gap doesn't describe the edge.", "The polarisations' onsets lie close together: their spread, from where one reaches 1 per μm to where all do, is 0.05 eV.", "Up to 9 eV, the mean ε₂, smoothed by 0.1 eV, has 6 peaks, of which the lowest in energy and the most prominent are 2.0 at 1.8 eV, 2.9 at 3.1 eV, 3.3 at 5.4 eV and 5.3 at 7.1 eV.", "Light of 589 nm lies above the direct gap, so the index there is the real part of a complex one, which we haven't tested and which can change fast with the wavelength. The mean index rises by 0.5595 from 656 to 486 nm, for an Abbe number of 2.3, which doesn't count, since the crystal absorbs at or near those wavelengths.", "Sunlight (AM1.5G) offers 25.1 mA/cm² above the band gap of 1.61 eV, of which a film 500 nm thick on a mirror, with no reflection at its front, absorbs 18.3 by direct transitions. With only the radiative loss of a perfect absorber with that gap, a film's efficiency would be 22.0%. That is as uncertain as the absorption near the edge.", "The shift exceeds the gap that it corrects, so the strength of the absorption near the edge is uncertain. Where that absorption is strong, the index is uncertain too, even at long wavelengths. In a magnet one shift for all transitions is crude, and those within an ion's own shell, which colour many such crystals, are missing. With Tl, spin–orbit coupling could lower the edge by anything from almost nothing to about 1.2 eV, and no value from this spectrum is corrected for that. If p, d or f levels of Tl form a band edge, spin–orbit coupling mixes them, which can brighten a weak or forbidden transition, though not one that parity forbids.", "The remaining notes are on the crystal's structure and ground state.", "The crystal's relaxation began in space group P312 with 9 atoms in the primitive cell, and didn't keep that symmetry."]}, "run_times": {"this_property": ["HSE06 single point with band energies (18 atoms, 18 k-points, bands at 6 k-points, spin-polarised): 1.9 min on 16 vCPUs (Intel Xeon).", "r²SCAN+rVV10 single point with independent-particle optics (18 atoms, 80 k-points, 184 bands, k·p interpolation between the k-points, spin-polarised): 2.7 min on 16 vCPUs (Intel Xeon).", "r²SCAN+rVV10 single point with independent-particle optics (18 atoms, 80 k-points, 1 k-point for the optics, 34 empty bands, spin-polarised): 71 s on 16 vCPUs (Intel Xeon).", "Together these used 93 vCPU-minutes."]}}